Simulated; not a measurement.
{"material": "Au₂Bi on AlN(0001)", "family": "contacts to nitride semiconductors", "design": {"semiconductor": "AlN", "face": "(0001)", "contact": "Au2Bi"}, "name": "Au₂Bi on AlN(0001)", "semiconductor": "AlN", "semiconductor_face": "(0001)", "contact": "Au2Bi", "contact_structure": "relaxed from COD 9013900", "contact_space_group": "Fd-3m", "spin": "none, so any magnetic order is left out", "terminating_element": null, "segregated_element": null, "method": "Periodic cells of alternating semiconductor and contact, each with two interfaces and its own orientation of the contact, which takes the strain. The learned potential PET-MAD chose each cell's endings and arrangement. Our DFT code then relaxed all but the semiconductor's middle in r²SCAN (PAW, 480 eV). A barrier joins r²SCAN's Fermi level to the bulk's HSE06 band edges through the electrostatic potential in that middle, with spin–orbit coupling in the valence edge. It is the named face's, and the interface energy is the mean of that face's and the opposite one's. The interface energy is against the bulk semiconductor and the strained contact, whose strain energy is the learned potential's, at the chemical potentials given, which are in the middle of any range that is left free, and against the pure element for any added atoms. That with no reservoir has each cell at the potentials that favour it least, of those that the two crystals allow. A relaxation has settled once its forces are under 0.12 eV/Å and the next step promises under 0.03 eV, or once they are under 0.35 eV/Å and two steps have gained under 0.03 eV.", "check_against_measurements": {"summary": "This method failed its comparison with measurements on such contacts. Against published electron barriers of 13 contacts on GaN and AlN, it was 1.16 eV off (root mean square), though studies of n-type and p-type layers differ by more than that among themselves. Within one study, the difference between two contacts was 1.00 eV off, which is worse than the 0.42 eV of predicting none. AlGaN₂, BN, most compounds and interface energies are unchecked. That comparison came before the search was made to favour stoichiometric faces, and a rerun of most of its cases was still worse than predicting none. The calculated gaps of GaN and AlN are 3.15 and 5.61 eV, against a measured 3.43 (Liu et al., MRS Proceedings) and 6.02 (Physical Review B 82, 075208, 2010). So these values are this method's, and aren't known to be a real contact's.", "properties": {}}, "notes": ["with one cell, the barrier is that of the arrangement found, and another search could give a different one", "on this polar face the barrier is rough, as the potential's slope in the semiconductor's middle is followed in a straight line to the face", "every interface is clean and at 0 K; the search lets the outer 3 to 4 Å of each crystal mix, which for a reactive metal can take up most or all of the contact, as that may be only 11 Å thick", "the search is short and can miss the lowest arrangement, and the barriers have no image lowering or band bending", "the k-mesh is shifted to leave out the zone's centre, so states at a band's very edge aren't sampled; a negative barrier means that the Fermi level lies in the band, and its size is rough", "VASP supplied the band edges' small steps from the k-mesh to the true extrema, and the spin–orbit shift", "in choosing the cells, any more or less N than a stoichiometric face has was priced at whichever end of the semiconductor's range of chemical potentials favours it least", "the search could add or remove outer atoms, so the element that meets the contact needn't be the one that usually ends this face"], "electron_barrier_eV": 2.23, "hole_barrier_eV": 3.38, "hse06_band_gap_eV": 5.61, "interface_energy_J_per_m2": 1.35, "interface_energy_with_no_reservoir_J_per_m2": 1.35, "values_are": "means over the cells", "cells_without_a_result": 0, "barrier_standard_error_eV": 0.27, "barrier_standard_error_is": "from the 0.27 eV by which such a contact's cells usually scatter", "chemical_potentials_against_the_elements_eV": {"Al": -1.63, "N": -1.63, "Au": 0.02, "Bi": 0.02}, "cells": [{"contact_face": "(111)", "contact_strains_percent": [-5.2, -5.2], "area_angstrom2": 25.1, "formula": "Al27Au12Bi6N27", "electron_barrier_eV": 2.23, "hole_barrier_eV": 3.38, "interface_energy_J_per_m2": 1.35, "rough_electron_barrier_at_the_opposite_face_eV": 2.83, "k_mesh": [6, 6, 1], "largest_force_eV_per_angstrom": 0.141, "relaxation_settled": true, "thickest_mixed_layer_angstrom": 0.0, "contact_atoms": 18, "contact_atoms_over_3.6_angstrom_from_the_semiconductors": 12, "structure_from_the_learned_potential": {"lattice_angstrom": [[0.0, 5.38, 0.0], [-4.659, -2.69, 0.0], [-0.669, -1.192, 38.231]], "species": ["Au", "Au", "Au", "Bi", "Bi", "Au", "N", "N", "N", "Al", "Al", "Al", "N", "N", "N", "Al", "Al", "Al", "N", "N", "N", "Al", "Al", "Al", "N", "N", "N", "Al", "Al", "Al", "N", "N", "N", "Al", "Al", "Al", "N", "N", "N", "Al", "Al", "Al", "N", "N", "N", "Al", "Al", "Al", "N", "N", "N", "Al", "Al", "Al", "N", "N", "N", "Al", "Al", "Al", "Au", "Au", "Au", "Bi", "Au", "Bi", "Au", "Au", "Au", "Bi", "Au", "Bi"], "cartesian_positions_angstrom": [[-0.754, 1.436, -15.585], [-3.134, 2.732, -15.585], [-3.06, 0.04, -15.091], [-0.002, -0.001, -12.562], [-1.557, 2.684, -12.565], [-3.108, -0.006, -12.41], [-4.661, 2.684, -10.248], [-1.554, 2.686, -10.248], [-3.108, -0.005, -10.205], [-3.107, 1.782, -9.665], [-1.56, -0.898, -9.664], [-4.654, -0.898, -9.664], [-1.548, 4.48, -7.769], [-3.106, 1.794, -7.769], [-0.004, 1.79, -7.769], [-3.106, -0.002, -7.176], [-1.554, 2.688, -7.168], [0.001, -0.001, -7.168], [-3.107, -0.001, -5.278], [-0.0, -0.002, -5.273], [-1.552, 2.689, -5.273], [0.0, 1.792, -4.679], [-1.554, 4.482, -4.679], [-3.106, 1.792, -4.679], [0.0, 1.793, -2.781], [-1.553, 4.483, -2.781], [-3.106, 1.793, -2.781], [-3.106, 0.0, -2.193], [0.0, 0.0, -2.193], [-1.553, 2.69, -2.193], [-3.106, 0.0, -0.294], [0.0, 0.0, -0.294], [-1.553, 2.69, -0.294], [0.0, 1.793, 0.294], [-1.553, 4.483, 0.294], [-3.106, 1.793, 0.294], [0.0, 1.793, 2.193], [-1.553, 4.483, 2.193], [-3.106, 1.793, 2.193], [-3.106, 0.0, 2.781], [0.0, 0.0, 2.781], [-1.553, 2.69, 2.781], [-3.106, 0.001, 4.685], [0.0, -0.0, 4.696], [-1.552, 2.69, 4.694], [0.004, 1.796, 5.261], [-1.558, 4.486, 5.261], [-3.105, 1.789, 5.261], [-1.562, -0.891, 7.18], [-4.65, -0.89, 7.181], [-3.104, 1.786, 7.181], [-0.0, 0.001, 7.716], [-1.551, 2.692, 7.721], [-3.106, 0.002, 7.763], [-4.662, 2.69, 9.624], [-1.549, 2.691, 9.64], [-3.106, 0.004, 9.748], [-0.02, 1.773, 10.253], [-1.529, 4.473, 10.249], [-3.112, 1.828, 10.246], [-0.798, 1.368, 12.67], [-3.085, 2.783, 12.633], [-0.715, 4.055, 12.678], [-3.094, 0.048, 14.53], [-1.735, 2.605, 15.297], [-0.014, 0.057, 16.022], [-2.202, -1.234, 17.717], [0.099, 2.712, 17.459], [-2.282, 1.477, 18.348], [0.022, 0.026, 19.52], [-3.283, -0.233, 20.368], [-1.488, 2.851, 21.203]]}, "structure_relaxed_in_r2scan": {"lattice_angstrom": [[0.0, 5.38, 0.0], [-4.659, -2.69, 0.0], [-0.644, -1.236, 38.267]], "species": ["Au", "Au", "Au", "Bi", "Bi", "Au", "N", "N", "N", "Al", "Al", "Al", "N", "N", "N", "Al", "Al", "Al", "N", "N", "N", "Al", "Al", "Al", "N", "N", "N", "Al", "Al", "Al", "N", "N", "N", "Al", "Al", "Al", "N", "N", "N", "Al", "Al", "Al", "N", "N", "N", "Al", "Al", "Al", "N", "N", "N", "Al", "Al", "Al", "N", "N", "N", "Al", "Al", "Al", "Au", "Au", "Au", "Bi", "Au", "Bi", "Au", "Au", "Au", "Bi", "Au", "Bi"], "cartesian_positions_angstrom": [[-0.755, 1.573, -15.615], [-3.258, 2.628, -15.655], [-2.924, -0.056, -15.029], [0.005, 0.014, -12.584], [-1.56, 2.683, -12.556], [-3.116, 0.007, -12.354], [-4.66, 2.691, -10.25], [-1.555, 2.69, -10.242], [-3.108, 0.0, -10.156], [-3.111, 1.791, -9.66], [-1.556, -0.893, -9.662], [-4.658, -0.896, -9.66], [-1.546, 4.479, -7.758], [-3.107, 1.801, -7.758], [-0.008, 1.788, -7.758], [-3.106, -0.0, -7.182], [-1.553, 2.69, -7.164], [-0.001, -0.0, -7.163], [-3.106, -0.0, -5.277], [-0.0, -0.0, -5.266], [-1.553, 2.69, -5.267], [0.001, 1.794, -4.681], [-1.554, 4.484, -4.681], [-3.106, 1.792, -4.681], [0.0, 1.793, -2.781], [-1.553, 4.483, -2.781], [-3.106, 1.793, -2.781], [-3.106, 0.0, -2.193], [0.0, 0.0, -2.193], [-1.553, 2.69, -2.193], [-3.106, 0.0, -0.294], [0.0, 0.0, -0.294], [-1.553, 2.69, -0.294], [0.0, 1.793, 0.294], [-1.553, 4.483, 0.294], [-3.106, 1.793, 0.294], [0.0, 1.793, 2.193], [-1.553, 4.483, 2.193], [-3.106, 1.793, 2.193], [-3.106, 0.0, 2.781], [0.0, 0.0, 2.781], [-1.553, 2.69, 2.781], [-3.106, -0.0, 4.678], [-0.0, -0.0, 4.69], [-1.553, 2.689, 4.689], [0.005, 1.796, 5.268], [-1.559, 4.485, 5.267], [-3.106, 1.786, 5.268], [-1.564, -0.892, 7.173], [-4.648, -0.891, 7.174], [-3.105, 1.78, 7.174], [-0.0, -0.001, 7.732], [-1.553, 2.689, 7.736], [-3.106, -0.002, 7.793], [-4.659, 2.688, 9.616], [-1.553, 2.689, 9.624], [-3.106, -0.003, 9.76], [-0.031, 1.77, 10.264], [-1.518, 4.466, 10.276], [-3.11, 1.828, 10.27], [-0.832, 1.322, 12.651], [-3.1, 2.76, 12.645], [-0.717, 4.008, 12.661], [-3.115, -0.007, 14.429], [-1.575, 2.69, 15.307], [0.027, -0.001, 15.905], [-1.974, -1.074, 17.775], [0.051, 2.422, 17.665], [-2.598, 1.632, 17.867], [0.026, 0.159, 19.626], [-3.155, -0.0, 20.194], [-1.552, 2.914, 21.322]]}}], "run_times": ["structure search with the learned potential PET-MAD (72 atoms): 297 s on 16 vCPUs (Intel Xeon).", "r²SCAN relaxation in our DFT code (72 atoms): 194 s on 16 vCPUs (AMD EPYC).", "r²SCAN single point in our DFT code (72 atoms): 120 s on 16 vCPUs (AMD EPYC)."]}